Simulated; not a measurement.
{"formula": "BaSbO2Cl", "space_group": "Cmcm", "property": "point defect", "of": {"defect": "interstitial H"}, "method": {"name": "HSE06 supercell at one k-point, with the atoms held where r²SCAN left them after a search in PBEsol, and corrected for its size", "program": "VASP 6.6.1, with our DFT code for the band gap and the permittivities, and pydefect 0.10.1 for the correction", "known_error": "Hydrogen's levels were 0.09 eV from measured ones on average in eight semiconductors, though in wide gaps it came out deep where a shallow state is also seen."}, "notes": ["Charges from +1 to −1 were calculated, in a supercell of 60 atoms whose images lie 11.1 Å apart. There, at one mean-value k-point, away from Γ, VASP relaxed twelve defect structures with PBEsol, and then, with r²SCAN, the best at each charge that the defect held. A relaxation stops, often at its first step in the second functional, once it is predicted to gain under 4 meV more in the first or 8 meV in the second, and that gain is counted. One that runs out of steps may have up to 50 meV left. The size correction (after Kumagai and Oba) uses a static permittivity of 9.1 to 12.3 by axis.", "Only its likeliest places were calculated, so a lower one may have been missed. Only the nearest neighbours are listed, so longer bonds may be left out.", "The remaining notes are on the crystal's structure and ground state.", "The gap in r²SCAN is typically 20 to 30% too narrow, by our tests."], "caution": "Some of these results are doubtful; see the notes after them.", "values": {"host_band_gap_eV": 3.98, "stable_charges": [1, -1], "transition_levels": [{"charges": "+1/-1", "above_valence_band_eV": 2.56, "below_conduction_band_eV": 1.42}]}, "structure": {"cell": {"a": 5.88, "b": 12.924, "c": 5.544}, "sites": [["Ba", "4c", 0, 0.1278, 0.25], ["Sb", "4c", 0, 0.4311, 0.25], ["O", "8e", 0.2837, 0, 0], ["Cl", "4c", 0, 0.7518, 0.25]], "relaxed_in": "r²SCAN", "starting_structure": "a measured one from the Crystallography Open Database"}, "ground_state": {"method": "r²SCAN", "program": "our DFT code", "energy_above_hull_meV_per_atom": 0, "magnetic_order": "none"}, "notes_on_the_results": {"notes": ["VASP then ran HSE06 on three of the defect's structures and on the perfect cell, with the atoms held. Those are the states that were stable in r²SCAN or might become so, and the hybrid hasn't tested any other charge. The valence-band top is the perfect cell's highest level, moved by r²SCAN's step from its k-point to the true top, and the gap of 4.0 eV is HSE06's by our DFT code. These values leave out spin–orbit coupling, which narrows the ground state's gap by 0.02 eV.", "As the Fermi level rises through the gap, the defect's charge goes from +1 to −1. (+1/−1) lies 2.56 eV above the valence-band top and 1.42 eV below the conduction-band bottom. It takes more than one electron at once (negative U), and there the charge 0 lies 0.70 eV higher.", "Counting from the valence-band top, the study from r²SCAN's energies, in the same gap, has (+1/−1) at 2.47 eV.", "At a charge of +1, it has 1 O at 1.01 Å. At a charge of −1, it has 1 Sb at 1.90 Å and 2 Ba at 2.77 Å.", "HSE06 often makes so wide a gap too narrow, by a few tenths of an eV or, in the widest, by over 2 eV, so levels may lie further from one edge or both than is given, and one just inside the true gap may be missed."]}, "run_times": {"this_property": ["Our DFT code, r²SCAN single point (10 atoms, 48 k-points): 7 s on 4 vCPUs (AMD EPYC).", "Our DFT code, HSE06 single point with band energies (10 atoms, 36 k-points, bands at 3 k-points): 43 s on 16 vCPUs (AMD EPYC).", "Our DFT code, r²SCAN single point with band energies (10 atoms, 90 k-points, bands at 4 k-points): 10 s on 4 vCPUs (AMD EPYC).", "Our DFT code, r²SCAN DFPT Γ-point phonons, permittivity and Born charges with their ground state (10 atoms, 48 k-points, further k-points of its own for the field's response): 26 s on 16 vCPUs (AMD EPYC).", "pydefect, finite-size charge corrections, 14 runs: 2 to 3 s each on 4 vCPUs, summing to 37 s.", "Its runs, timed or not, include those on the perfect crystal, and the semilocal search for the defect's structures."]}}